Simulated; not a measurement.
{"formula": "Hf4TiC5", "space_group": "I4/m", "property": "surface energy and work function", "of": {"face": "(1 0 0)", "termination": "half a plane of TiC, with HfC at 0.72 Å beneath it as cut"}, "method": {"name": "r²SCAN on a slab", "program": "dft", "known_error": "In our r²SCAN tests, work functions were 0.2 eV too low on average and up to 0.7 (37 faces of 16 crystals), and five elements' mean surface energies within 21% of measurement; compounds' are untested."}, "notes": ["The surface stress is rough: in our test on one face of a metal, it went from 0.8 to 1.9 N/m with the mesh and the thickness.", "The cut leaves half of one plane on each side, and a face that ends in a whole plane can have very different values.", "The cut breaks 18.0 Hf–C (2.28 to 2.33 Å) and 6.0 Ti–C (2.26 Å) bonds per nm², for the two new faces together.", "The slab is bare and stoichiometric. A learned potential (PET-OMat) chose its cut and starting positions, from which r²SCAN relaxed it. A reconstruction may have been missed, and no other thickness was tried.", "The values leave out spin–orbit coupling."], "values": {"surface_energy_J_per_m2": 2.53, "work_function_eV": 3.99, "tensile_surface_stress_averaged_over_directions_N_per_m": 0.8, "outer_atoms_move_out_from_slab_middle_A": {"Ti": -0.2, "C": -0.06}}, "structure": {"cell": {"a": 7.248, "c": 4.592}, "sites": [["Hf", "8h", 0.2013, 0.3999, 0], ["Ti", "2a", 0, 0, 0], ["C", "2b", 0, 0, 0.5], ["C", "8h", 0.0987, 0.7049, 0]], "relaxed_in": "r²SCAN", "starting_structure": "a calculated one from the Alexandria database", "slab": {"atoms": 60, "thickness_A": 10.9, "surface_cell": {"a": 4.59, "b": 14.5, "gamma": 90.0}}}, "ground_state": {"method": "r²SCAN", "program": "dft", "energy_above_hull_meV_per_atom": 34, "magnetic_order": "none"}, "notes_on_the_results": {"notes": ["Another cut of this face gives 2.57 J/m², as the mean of its two sides."]}, "run_times": {"this_property": ["The learned potential PET-OMat, first guess at the structure, which DFT may not use (10 atoms): 7 s on 4 vCPUs (Intel Xeon).", "The learned potential PET-OMat, screening and relaxations of candidate slabs, 3 runs (at most 112 atoms): from 47 s (1 face) to 2.1 min (14 faces) on 16 vCPUs (AMD EPYC), summing to 3.7 min.", "r²SCAN relaxation in a fixed cell (50 atoms, 25 k-points, cell with vacuum, 4 steps): 1.7 min on 4 vCPUs (Intel Xeon 6975P-C).", "r²SCAN single point (50 atoms, 64 k-points, cell with vacuum): 46 s on 16 vCPUs (AMD EPYC).", "r²SCAN single point (10 atoms, 1,856 k-points): 5 s on one H100 GPU.", "r²SCAN relaxation in a fixed cell, 3 runs (cell with vacuum): from 79 s (30 atoms, 40 k-points, 6 steps) to 1.8 min (60 atoms, 24 k-points, 5 steps) on 16 vCPUs (Intel Xeon), summing to 4.5 min.", "r²SCAN single point, 6 runs: from 47 s (30 atoms, 144 k-points, cell with vacuum) to 2.8 min (60 atoms, 48 k-points, cell with vacuum) on 16 vCPUs, summing to 8.3 min.", "Together these used 4.7 vCPU-hours and 5 s of an H100.", "These runs were for 4 cuts of its faces together."]}}